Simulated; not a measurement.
{"formula": "NaBa4Ru3O12", "space_group": "P6_3mc", "property": "Bader charges", "method": {"name": "r²SCAN, with Bader's analysis of the density", "program": "our DFT code", "known_error": "In our tests on over 100 crystals, our DFT code's and VASP's mean charges of an element differed by 0.01 e in the median, and by about 0.3 e at most, in perchlorates, where our DFT code's match a calculation with all the electrons."}, "notes": ["Sites are numbered by element in the order of the structure's list, and are given only where an element's atoms differ by 0.05 e or more.", "A Bader charge is not an oxidation state: in a salt it's usually smaller, and in an alloy it also counts how the atoms share the space.", "Our own script averages the atoms' charges, and gives any maximum of the density on a bond between two like atoms of a non-metal or metalloid to those atoms.", "The remaining notes are on the crystal's structure and ground state.", "r²SCAN can choose the wrong magnetic order, or give one to a crystal that really has none."], "caution": "The crystal's structure or ground state is in some doubt; see the notes after the results.", "structure": {"cell": {"a": 5.802, "c": 19.269}, "sites": [["Na", "2b", "1/3", "2/3", -0.0012], ["Ba", "2a", 0, 0, 0.0562], ["Ba", "2b", "1/3", "2/3", 0.1851], ["Ba", "2b", "1/3", "2/3", 0.4371], ["Ba", "2b", "1/3", "2/3", 0.8118], ["Ru", "2a", 0, 0, 0.2372], ["Ru", "2a", 0, 0, 0.3766], ["Ru", "2b", "1/3", "2/3", 0.6211], ["O", "6c", 0.1501, 0.8499, 0.3031], ["O", "6c", 0.1568, 0.8432, 0.9279], ["O", "6c", 0.1646, 0.8354, 0.6834], ["O", "6c", 0.4868, 0.5132, 0.5675]], "relaxed_in": "r²SCAN", "starting_structure": "a measured one from the Crystallography Open Database"}, "values": {"mean_charges_e": {"Na": 0.87, "Ba": 1.62, "Ru": 2.03, "O": -1.12}, "charges_of_unlike_sites_e": {"Ru1": 2.01, "Ru2": 2.01, "Ru3": 2.07, "O1": -1.11, "O2": -1.12, "O3": -1.15, "O4": -1.1}, "mean_basin_volumes_Å3": {"Na": 6.9, "Ba": 22.5, "Ru": 9.7, "O": 12.9}}, "ground_state": {"method": "r²SCAN", "program": "our DFT code", "energy_above_hull_meV_per_atom": 0, "magnetic_order": "antiferromagnetic"}, "notes_on_the_results": {"notes": ["The remaining notes are on the crystal's structure and ground state.", "Without a U, the gap in r²SCAN of a compound with moments on an open d shell can be several times too narrow.", "The ground state leaves out spin–orbit coupling, which is strong on Ru, and can change or remove the moments, and with them the order and any gap."]}, "run_times": {"this_property": ["Our DFT code, r²SCAN single point with Bader charges (40 atoms, 98 k-points, spin-polarised): 81 s on 16 vCPUs (AMD EPYC)."]}}